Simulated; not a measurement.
{"formula": "YInTe2", "space_group": "C2/m", "property": "electric field gradients and quadrupole couplings", "method": {"name": "r²SCAN+rVV10", "program": "dft", "known_error": "In our tests on 74 crystals, 83 quadrupole couplings of various elements lay typically 10% from the measured ones, and within 25% four times in five, though small ones can be far off."}, "notes": ["The gradients are for atoms at rest. Vzz is the tensor's principal value of largest size. A coupling is the size of eQVzz/h, for the isotope's tabulated quadrupole moment Q (Stone, IAEA, INDC(NDS)-0833, 2021). A site's number counts its element's sites in the structure's order.", "Spin–orbit coupling is left out, which can move the gradients at and beside In and Te. In our tests it moved some heavy elements' by next to nothing, and Bi's in Bi₂Se₃ by over half.", "The remaining notes are on the crystal's structure and ground state.", "Without spin–orbit coupling, a narrow gap in r²SCAN+rVV10 of a compound of Sb, Te, Hg or Tl can be too wide as well as too narrow.", "With spin–orbit coupling a gap in r²SCAN+rVV10 is usually too narrow, so it needn't be nearer the real one than the gap without."], "caution": "Some of these results are doubtful; see the notes after them.", "structure": {"cell": {"a": 16.956, "b": 4.356, "c": 7.592, "beta": 100.57}, "sites": [["Y", "4i", 0.2483, 0, 0.2505], ["In", "4i", 0.4803, 0, 0.6982], ["Te", "4i", 0.143, 0, 0.5398], ["Te", "4i", 0.3559, 0, 0.9612]], "relaxed_in": "r²SCAN+rVV10", "starting_structure": "a calculated one from the Alexandria database"}, "values": {"sites": {"Y": {"Vzz_1e21_V_per_m2": -0.52, "asymmetry": 0.65}, "In": {"Vzz_1e21_V_per_m2": 6.09, "asymmetry": 0.8, "Vzz_axis": "along b", "isotope": "115In", "quadrupole_coupling_size_MHz": 114, "highest_NQR_line_MHz": 17.9}, "Te1": {"Vzz_1e21_V_per_m2": -6.97, "asymmetry": 0.78}, "Te2": {"Vzz_1e21_V_per_m2": 9.75, "asymmetry": 0.89}}}, "ground_state": {"method": "r²SCAN+rVV10", "program": "dft", "energy_above_hull_meV_per_atom": 50, "magnetic_order": "none"}, "notes_on_the_results": {"notes": ["By Löwdin's projections, In's p orbital along the axis of Vzz holds 0.30 electrons, and the two across it 0.43 each on average. These counts move charge from anions to cations, so they compare only between sites with like neighbours, and to about 0.03 electron. In our tests an imbalance of under 0.2 electron followed the gradient poorly.", "Where the asymmetry is near 1, Vzz's sign and axis say little.", "The remaining notes are on the crystal's structure and ground state.", "Another structure of this formula, one built by analogy with a form of TlYTe₂, in space group R-3m, lies 31 meV per atom below the crystal."]}, "run_times": {"this_property": ["r²SCAN+rVV10 single point with electric field gradients (8 atoms, 162 k-points): 23 s on 4 vCPUs (AMD EPYC).", "r²SCAN+rVV10 single point (8 atoms, 162 k-points): 27 s on 4 vCPUs (AMD EPYC).", "Together these used 3.3 vCPU-minutes."]}}